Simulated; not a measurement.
{"formula": "Hg2Pt3SnS6", "space_group": "P-3m1", "property": "band gap", "method": {"name": "HSE06, without phonons or spin–orbit coupling, but for the values that name the coupling", "program": "dft", "known_error": "In our tests HSE06 closed several narrow gaps, of up to 0.3 eV, and an optical one of 0.75 eV. A zero can also be false where the real crystal has a lower symmetry."}, "notes": ["The calculation keeps the crystal's symmetry, so it could miss a gap that needs orbitals or charges to order, or atoms to pair."], "structure": {"cell": {"a": 7.281, "c": 5.383}, "sites": [["Hg", "2d", "1/3", "2/3", 0.3616], ["Pt", "3e", 0.5, 0, 0], ["Sn", "1a", 0, 0, 0], ["S", "6i", 0.1817, 0.8183, 0.7716]], "relaxed_in": "r²SCAN", "starting_structure": "a calculated one, made by putting other elements into a structure from the Materials Project or the Crystallography Open Database and relaxing it with the learned potential PET-OMat"}, "values": {"band_gap_eV": 0.0, "band_gap_with_spin_orbit_eV": 0.0}, "ground_state": {"method": "r²SCAN", "program": "dft", "energy_above_hull_meV_per_atom": 0, "band_gap_eV": 0.0, "band_gap_with_spin_orbit_eV": 0.0, "magnetic_order": "none"}, "notes_on_the_results": {"notes": ["When HSE06 is made self-consistent with spin–orbit coupling, there is still no gap."]}, "run_times": {"this_property": ["HSE06 single point with band energies (12 atoms, 80 k-points, bands at 7 k-points): 34 s on 16 vCPUs (AMD EPYC).", "HSE06 single point (12 atoms, 80 k-points): 22 s on 16 vCPUs (AMD EPYC).", "r²SCAN+SOC single point with band energies (12 atoms, 150 k-points, with a search for the band edges over many further k-points): 27 s on 16 vCPUs (Intel Xeon).", "HSE06+SOC single point with band energies (12 atoms, 80 k-points, bands at 3 k-points): 5.0 min on 32 vCPUs (Intel Xeon).", "Together these used 3.0 vCPU-hours."]}}